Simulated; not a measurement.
{"material": "amorphous P₀.₇Ga₀.₃O₁.₈₉N₀.₂₁ on 4H-SiC", "family": "amorphous insulators on GaN and silicon carbide", "design": {"channel": "4H-SiC", "host": "P", "guest": "Ga", "share": 0.3, "nitrogen": 0.1}, "what": "one cell of amorphous P₀.₇Ga₀.₃O₁.₈₉N₀.₂₁", "formula": "Ga11N7O71P26", "method": "Quenched from the melt with the learned potential PET-MAD, which also gave the vibrations, and relaxed with its cell in r²SCAN (our DFT code). The gap with vibrations is from one snapshot, so its difference from the gap at rest is noisy. A gap is at Γ. It passes over one filled level for every 20 anions, and up to as many empty ones that are spread over fewer than ten atoms. The optical permittivity is from r²SCAN in VASP.", "check_against_measurements": {"summary": "Barriers for holes were compared with 18 photoemission values from three groups, mostly of simple oxides on GaN. A change of insulator within one group's values was 0.63 eV off, against 1.03 eV for predicting no change, but among the metal oxides alone it was hardly better than predicting no change. Barriers for electrons failed the same check (1.6 eV off, no better than no change), and oxynitrides, the interface's own dipole and the other properties are unchecked.", "properties": {"barrier for holes": {"bar": "missed, with an error in a change of 0.63 eV, where 0.5 was allowed and predicting no change gives 1.03", "least_change_taken_as_resolved": "0.65 eV"}}, "failed": {"barrier for electrons": "an error in a change of 1.63 eV, against a bar of 0.50 and 1.60 for predicting no change"}}, "known_limit": "Against 12 measured cases on GaN and SiC, ten of this method's conduction edges were within about 0.8 eV, as often high as low. MgO's was about 3 eV too low, and that of an oxide of Al and Ti 1.5 eV too high. So a change in the barrier for electrons between insulators was no better than predicting none.", "caveats": ["By our own rule, a cell is partly crystallised if its cations' strongest Bragg peak is over half a perfect crystal's. Glassy ones have 0.15 to 0.4 of it, and some lie between.", "The hybrid's gaps of these glasses can miss those of real films by about 2 eV either way. Silica's is 9.9 eV against a measured 8.9 (Afanas'ev and Stesmans, 2000), and MgO's barriers on GaN are 2.3 eV for holes and 0.1 for electrons, against a measured 1.2 and 2.8 (Supardan and colleagues, 2019)."], "quench_ps": 14.1, "partly_crystallised": false, "density_g_cm3": 2.686, "optical_permittivity_zz": 2.377, "gap_ev": {"r2scan": 3.803, "hse06": 4.913, "dielectric_dependent_pbe0": 7.465, "dielectric_dependent_pbe0_with_vibrations": 7.149}, "cations": {"Ga": {"anions_around": 4.364, "median_bond_angstrom": 1.863}, "P": {"anions_around": 4.0, "median_bond_angstrom": 1.54}}, "largest_force_left_ev_angstrom": 0.063, "structure_from_learned_potential": {"lattice_angstrom": [[12.195, 0.0, 0.0], [0.0, 12.195, 0.0], [0.0, 0.0, 12.195]], "sites_fractional": [["O", 0.4012, 0.4672, 0.2269], ["O", 0.658, 0.0884, 0.8897], ["O", 0.0144, 0.8656, 0.5372], ["O", 0.9626, 0.2215, 0.4808], ["P", 0.9076, 0.2403, 0.097], ["O", 0.333, 0.3416, 0.886], ["O", 0.4408, 0.8316, 0.7032], ["P", 0.2688, 0.6704, 0.136], ["P", 0.5977, 0.1609, 0.8079], ["P", 0.4742, 0.7198, 0.6542], ["N", 0.1694, 0.968, 0.0022], ["Ga", 0.0411, 0.108, 0.7319], ["P", 0.0714, 0.7855, 0.2314], ["O", 0.6146, 0.8175, 0.0541], ["Ga", 0.3183, 0.9105, 0.6771], ["O", 0.8729, 0.3195, 0.0065], ["Ga", 0.0701, 0.856, 0.0212], ["P", 0.539, 0.8182, 0.4498], ["P", 0.2921, 0.4162, 0.7838], ["P", 0.7003, 0.5683, 0.3488], ["O", 0.7035, 0.6849, 0.2873], ["O", 0.8142, 0.4031, 0.7911], ["O", 0.6387, 0.2428, 0.0625], ["O", 0.8494, 0.8087, 0.3776], ["P", 0.2677, 0.4488, 0.2473], ["P", 0.7425, 0.8025, 0.3221], ["O", 0.5752, 0.3703, 0.2011], ["O", 0.3306, 0.0076, 0.5593], ["O", 0.5005, 0.9382, 0.4757], ["N", 0.0221, 0.6089, 0.8584], ["O", 0.535, 0.903, 0.2306], ["Ga", 0.986, 0.8782, 0.393], ["O", 0.8575, 0.1263, 0.0683], ["O", 0.4943, 0.2192, 0.8763], ["O", 0.2187, 0.3376, 0.7129], ["O", 0.2031, 0.7563, 0.2076], ["P", 0.0677, 0.7196, 0.8194], ["P", 0.6226, 0.899, 0.1405], ["N", 0.213, 0.5092, 0.8349], ["O", 0.3237, 0.2686, 0.5515], ["O", 0.4104, 0.1104, 0.4041], ["O", 0.1532, 0.1659, 0.6273], ["O", 0.0767, 0.9078, 0.2749], ["O", 0.4453, 0.3095, 0.0521], ["P", 0.269, 0.6277, 0.8919], ["O", 0.2433, 0.4435, 0.3639], ["O", 0.2299, 0.5567, 0.187], ["O", 0.9404, 0.1838, 0.8044], ["N", 0.0088, 0.7703, 0.1212], ["N", 0.7605, 0.3144, 0.6089], ["O", 0.3382, 0.9237, 0.1227], ["P", 0.2278, 0.0312, 0.8969], ["P", 0.505, 0.4311, 0.2893], ["O", 0.6731, 0.2639, 0.7956], ["O", 0.5214, 0.4293, 0.9034], ["O", 0.627, 0.4465, 0.7098], ["O", 0.0545, 0.4833, 0.6855], ["O", 0.3844, 0.7027, 0.1698], ["O", 0.6498, 0.0179, 0.1141], ["O", 0.0419, 0.4003, 0.8781], ["Ga", 0.3966, 0.844, 0.2413], ["P", 0.7109, 0.2546, 0.509], ["O", 0.5903, 0.2203, 0.5166], ["Ga", 0.4503, 0.238, 0.4676], ["O", 0.3872, 0.6528, 0.6057], ["O", 0.3883, 0.6153, 0.867], ["O", 0.1144, 0.2357, 0.3427], ["O", 0.0406, 0.7523, 0.6972], ["O", 0.9817, 0.3936, 0.3833], ["N", 0.2374, 0.6637, 0.012], ["O", 0.7299, 0.3147, 0.3998], ["O", 0.9264, 0.0283, 0.4096], ["O", 0.128, 0.3378, 0.5228], ["P", 0.5398, 0.2599, 0.1349], ["P", 0.4562, 0.3281, 0.9265], ["P", 0.0672, 0.4987, 0.8042], ["P", 0.0846, 0.8605, 0.6375], ["O", 0.0375, 0.7243, 0.3339], ["O", 0.3174, 0.0808, 0.9793], ["Ga", 0.5118, 0.5262, 0.7773], ["P", 0.2642, 0.0199, 0.0931], ["O", 0.2031, 0.7157, 0.8181], ["Ga", 0.9198, 0.3154, 0.8606], ["O", 0.2339, 0.3549, 0.1728], ["Ga", 0.7148, 0.1142, 0.0263], ["O", 0.2045, 0.8366, 0.6131], ["O", 0.5546, 0.6615, 0.7324], ["O", 0.0312, 0.8196, 0.8826], ["Ga", 0.8432, 0.372, 0.3193], ["O", 0.4915, 0.1803, 0.2086], ["O", 0.1579, 0.1178, 0.8437], ["P", 0.0499, 0.2984, 0.4256], ["O", 0.5738, 0.5344, 0.3135], ["N", 0.2349, 0.0989, 0.1843], ["O", 0.2882, 0.9594, 0.8146], ["O", 0.4765, 0.3656, 0.3888], ["O", 0.6587, 0.8432, 0.4105], ["O", 0.0741, 0.9574, 0.7145], ["O", 0.7776, 0.5002, 0.2778], ["P", 0.21, 0.2708, 0.5998], ["O", 0.3921, 0.4449, 0.7182], ["O", 0.0319, 0.2318, 0.1078], ["O", 0.3294, 0.9258, 0.3617], ["P", 0.9017, 0.1061, 0.5015], ["P", 0.7196, 0.3639, 0.7201], ["Ga", 0.157, 0.2215, 0.1926], ["O", 0.5627, 0.7601, 0.5589], ["O", 0.711, 0.5735, 0.4671], ["O", 0.8577, 0.2771, 0.2073], ["O", 0.4673, 0.7577, 0.3727], ["O", 0.7764, 0.1395, 0.4906], ["O", 0.9299, 0.0745, 0.615], ["O", 0.7355, 0.8721, 0.2193], ["O", 0.5499, 0.1103, 0.7112], ["P", 0.3842, 0.9963, 0.4471]]}, "structure_after_r2scan": {"lattice_angstrom": [[11.961, -0.244, -0.426], [-0.244, 12.139, -0.476], [-0.426, -0.476, 11.989]], "sites_fractional": [["O", 0.4063, 0.497, 0.2536], ["O", 0.6604, 0.1174, 0.8997], ["O", 0.0923, 0.8741, 0.489], ["O", 0.9683, 0.2422, 0.4825], ["P", 0.9086, 0.237, 0.1016], ["O", 0.337, 0.3605, 0.9003], ["O", 0.4689, 0.8286, 0.7256], ["P", 0.2279, 0.6588, 0.1233], ["P", 0.5691, 0.1458, 0.8148], ["P", 0.4825, 0.7131, 0.6699], ["N", 0.1603, 0.9794, 0.9903], ["Ga", 0.0634, 0.1089, 0.7137], ["P", 0.0271, 0.7844, 0.1865], ["O", 0.5928, 0.7696, 0.1092], ["Ga", 0.3684, 0.9366, 0.7019], ["O", 0.8666, 0.2954, 0.0015], ["Ga", 0.064, 0.8551, 0.9796], ["P", 0.5363, 0.8146, 0.4664], ["P", 0.2953, 0.4157, 0.7864], ["P", 0.7263, 0.5913, 0.3754], ["O", 0.7216, 0.7055, 0.3186], ["O", 0.784, 0.3479, 0.8124], ["O", 0.6231, 0.2188, 0.1158], ["O", 0.8528, 0.8643, 0.4244], ["P", 0.2682, 0.4641, 0.243], ["P", 0.7467, 0.8303, 0.3579], ["O", 0.5772, 0.3906, 0.2275], ["O", 0.3368, 0.025, 0.5778], ["O", 0.4898, 0.9274, 0.509], ["N", 0.0144, 0.5988, 0.7717], ["O", 0.52, 0.9242, 0.2385], ["Ga", 0.9973, 0.8939, 0.3691], ["O", 0.8456, 0.1214, 0.096], ["O", 0.4858, 0.2252, 0.8845], ["O", 0.24, 0.3157, 0.712], ["O", 0.1266, 0.6915, 0.1903], ["P", 0.0745, 0.7114, 0.763], ["P", 0.6086, 0.882, 0.1607], ["N", 0.2022, 0.5004, 0.8217], ["O", 0.3372, 0.2615, 0.5322], ["O", 0.4112, 0.0875, 0.4021], ["O", 0.157, 0.1617, 0.595], ["O", 0.0859, 0.8933, 0.2457], ["O", 0.4514, 0.3208, 0.0662], ["P", 0.2588, 0.6278, 0.8838], ["O", 0.2185, 0.4989, 0.346], ["O", 0.2366, 0.5292, 0.1361], ["O", 0.975, 0.1744, 0.8097], ["N", 0.9744, 0.7875, 0.0657], ["N", 0.7599, 0.295, 0.6026], ["O", 0.3129, 0.9154, 0.1285], ["P", 0.2421, 0.0353, 0.9021], ["P", 0.5099, 0.457, 0.3191], ["O", 0.6165, 0.2227, 0.7312], ["O", 0.5394, 0.4329, 0.9184], ["O", 0.6234, 0.4246, 0.7039], ["O", 0.0297, 0.3926, 0.6933], ["O", 0.334, 0.711, 0.1842], ["O", 0.6387, 0.9727, 0.0845], ["O", 0.0121, 0.4339, 0.8961], ["Ga", 0.3816, 0.8497, 0.2508], ["P", 0.7185, 0.2452, 0.4834], ["O", 0.5973, 0.2017, 0.4684], ["Ga", 0.4533, 0.2328, 0.4187], ["O", 0.3869, 0.6436, 0.6201], ["O", 0.3814, 0.6147, 0.8848], ["O", 0.1037, 0.2561, 0.3371], ["O", 0.0669, 0.7513, 0.6409], ["O", 0.9905, 0.4207, 0.4065], ["N", 0.2036, 0.6714, 0.9942], ["O", 0.7403, 0.3228, 0.3917], ["O", 0.9623, 0.0495, 0.384], ["O", 0.1535, 0.3516, 0.5234], ["P", 0.529, 0.2753, 0.1671], ["P", 0.4614, 0.3393, 0.9401], ["P", 0.0517, 0.4778, 0.7878], ["P", 0.1291, 0.8649, 0.61], ["O", 0.9527, 0.7502, 0.2777], ["O", 0.3241, 0.086, 0.0073], ["Ga", 0.5316, 0.5169, 0.7827], ["P", 0.2536, 0.0202, 0.1028], ["O", 0.2082, 0.705, 0.7931], ["Ga", 0.9266, 0.3023, 0.8616], ["O", 0.2589, 0.3448, 0.195], ["Ga", 0.6996, 0.1, 0.0489], ["O", 0.2516, 0.8421, 0.6268], ["O", 0.5681, 0.6542, 0.7466], ["O", 0.0341, 0.8088, 0.8328], ["Ga", 0.8525, 0.3942, 0.3266], ["O", 0.4607, 0.2203, 0.2467], ["O", 0.1959, 0.1219, 0.831], ["P", 0.0553, 0.3199, 0.431], ["O", 0.5903, 0.5562, 0.3562], ["N", 0.2291, 0.0958, 0.2042], ["O", 0.3055, 0.9494, 0.8368], ["O", 0.4798, 0.3881, 0.4118], ["O", 0.6567, 0.8595, 0.4422], ["O", 0.0936, 0.9585, 0.6887], ["O", 0.783, 0.5182, 0.2895], ["P", 0.2273, 0.2641, 0.5846], ["O", 0.3968, 0.4467, 0.7278], ["O", 0.0345, 0.2241, 0.1012], ["O", 0.3141, 0.9063, 0.3816], ["P", 0.9189, 0.1176, 0.4803], ["P", 0.7027, 0.3297, 0.7114], ["Ga", 0.1589, 0.221, 0.1986], ["O", 0.5627, 0.7455, 0.5658], ["O", 0.7622, 0.5984, 0.4935], ["O", 0.8792, 0.3007, 0.2099], ["O", 0.4716, 0.758, 0.3677], ["O", 0.7894, 0.1369, 0.4517], ["O", 0.9375, 0.0807, 0.5945], ["O", 0.7252, 0.8922, 0.2525], ["O", 0.4958, 0.056, 0.757], ["P", 0.378, 0.9903, 0.4647]]}, "run_times": ["r²SCAN and HSE06 on the channel's crystal in our DFT code (8 atoms): 8 s on 16 vCPUs (Intel Xeon).", "melt, quench and vibrations of the glass with PET-MAD, 6 runs (115 atoms): 1,122 to 2,436 s each on 4 vCPUs (AMD EPYC, Intel Xeon).", "r²SCAN relaxation of the glass in our DFT code, 6 runs (115 atoms): 440 to 986 s each on 16 vCPUs (Intel Xeon).", "levels of the glass in our DFT code, once with HSE06 and twice with dielectric-dependent PBE0, 6 runs (115 atoms): 444 to 763 s each on 16 vCPUs (Intel Xeon).", "melt and quench of the insulator on the channel with PET-MAD, 10 runs (285 atoms): 775 to 1,311 s each on 16 vCPUs (AMD EPYC, Intel Xeon).", "r²SCAN relaxation of the stack in our DFT code, 10 runs (381 atoms): 299 to 1,140 s each on 16 vCPUs (Intel Xeon)."]}